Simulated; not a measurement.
{"formula": "CeNbO4", "space_group": "I4_1/a", "property": "magnetic ground state among collinear orders", "method": {"name": "r²SCAN+U (U = 1 eV on Ce)", "program": "dft", "known_error": "On oxides and halides of Ce and uranium we have tested it on only two measured magnets, which are too few to give its error."}, "notes": ["The moments are spins alone, and a site's is that within a sphere whose radius is about 0.4 of its atom's shortest bond.", "The electrons with a U may settle in several states, and this is the lowest that a search found in this cell. The moment on Ce is the spin alone, without the orbital moment, which opposes the spin and is usually larger.", "In our tests on UO₂, CeO₂ and CeF₃, the gap in r²SCAN+U was about 1 to 3 eV too narrow (against the measured gaps in Chen and Kaltsoyannis, J. Phys. Chem. C 126, 11426, 2022; Lukens et al., Chemical Science, 2023; and Itoh et al., Journal of Luminescence, 2009)."], "caution": "Some of these results are doubtful; see the notes after them.", "values": {"magnetic_order": "ferromagnetic", "kind_of_order_is_decided_in_this_method": false, "net_moment_μB_per_formula_unit": 1.0, "magnetisation_T": 0.14, "site_moments_μB": {"Ce": 0.95}, "list_of_orders": [{"order": "parallel spins", "energy_meV_per_magnetic_atom": 0}, {"order": "spins opposed in 1/4 of the Ce–Ce pairs at 3.94 Å and half at 5.37 Å", "energy_meV_per_magnetic_atom": 0.0}, {"order": "spins opposed in half of the Ce–Ce pairs at 3.94 Å and all at 5.37 Å", "energy_meV_per_magnetic_atom": 0.1}, {"order": "spins opposed in half of the Ce–Ce pairs at 3.94 Å and none at 5.37 Å", "energy_meV_per_magnetic_atom": 0.2}, {"order": "spins opposed in all of the Ce–Ce pairs at 3.94 Å and none at 5.37 Å", "energy_meV_per_magnetic_atom": 0.4}]}, "structure": {"origin_choice": 2, "cell": {"a": 5.373, "c": 11.513}, "sites": [["Ce", "4a", 0, 0.25, 0.125], ["Nb", "4b", 0, 0.25, 0.625], ["O", "16f", 0.1646, 0.0059, 0.7113]], "relaxed_in": "r²SCAN+U (U = 1 eV on Ce)", "starting_structure": "a measured one from the Crystallography Open Database"}, "ground_state": {"method": "r²SCAN+U", "program": "dft", "energy_above_hull_meV_per_atom": 0}, "notes_on_the_results": {"notes": ["By their coarse meshes of k-points, the list's energies can be several meV off.", "The lowest orders that were compared lie within 1 meV per magnetic atom of each other, so in this method the crystal would order only below about 10 K, if at all, unless other pairs of spins couple more strongly.", "In a separate calculation of its elastic constants at 0 K, a strain lowered the structure's energy, so it came out mechanically unstable. These values are for it undistorted.", "The magnetic order is undecided, since the lowest states are too close to rank with confidence. One of them has opposed spins and no net moment, and the values are for another.", "This is the lowest state found from seven collinear starts. The list's distances and energies, per Ce, are from rougher runs with fewer k-points, on the structure relaxed from parallel spins. With the full k-points, and relaxed only where that promised a gain, the best other state lies within 0.1 meV per Ce of it. The gap depends on the order: in r²SCAN+U and on the same k-points, another state, with opposed spins and no net moment, has a gap that is 0.08 eV wider. The list leaves out further states, from +0.3 up."]}}